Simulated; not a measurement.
{"material": "amorphous SiO₂/largely crystalline HfO₂ with an oxide layer of 75% Lu and 25% Rb", "family": "dipole layers between amorphous silica and largely crystalline hafnia", "design": {"dopant": "Rb", "codopant": "Lu", "share": 75}, "added_cations_1e14_per_cm2": {"Lu": 5.44, "Rb": 1.81}, "method": "Learned potentials made this structure. NEP89 quenched the two films, and PET-MAD relaxed them, and then, with every mass set to 25 u, melted the middle of the stack at 5000 K, held it at 3200 K for 4.5 ps, cooled it to 1400 K in 9 ps and then to 100 K, and relaxed it. r²SCAN at 500 eV (PAW, Γ point, dipole correction) then relaxed it for up to 12 steps, towards 0.12 eV/Å. Atoms tagged 0 stayed where the potentials put them, and those tagged 2 moved as one body. The undoped stacks' and crystalline oxides' values were calculated beforehand in the DFT code, with the same PAW files. A threshold shift is the vacuum step of a blank, which is the same stack with a layer of HfO₂, less this stack's.", "check_against_measurements": "This method missed its check: for six elements, differences between mean shifts were 0.32 V off, where 0.25 was allowed and predicting no change gives 0.44. That supports a large change's direction, and not its size. The other quantities are unchecked. No measured shift was compared for Lu. No measured shift was compared for Rb.", "limits": "There is no silicon channel, gate metal or fixed charge, and the layer was put at the interface by hand. The potentials have no explicit long-range electrostatics. PET-MAD's energies favour large dipoles more than r²SCAN's do, so it probably exaggerates differences between layers. The slab's free faces can set its gap. The melt's height is fixed by an assumed volume for each oxide, which the added thickness mostly repeats.", "note": "This is one small glass. Its step scatters from glass to glass by 0.6 to 1.2 V, depending on the layer, so only the mean of many is a prediction. A state's shares are as the DFT code divides it among the atoms, and another division would give other shares.", "zero_of_the_shifts": "The blank only adds HfO₂ to HfO₂, which should shift nothing, yet its vacuum step lies 0.26 ± 0.05 V from that of the stack with no layer, for an unknown cause. So the zero of these shifts is unsure by about that much, and those from the blank were mostly more negative than the measured ones.", "threshold_shift_of_all_cells_V": {"mean": -0.663, "standard_error": 0.092, "cells": 127, "mean_from_the_stack_with_no_layer": -0.401}, "r2SCAN": {"vacuum_step_hafnia_less_silica_eV": -0.848, "slab_gap_eV": 4.465, "highest_filled_state_shares": {"O": 0.95, "Si": 0.0, "Hf": 0.04, "Rb": 0.0, "Lu": 0.0}, "lowest_empty_state_shares": {"O": 0.61, "Si": 0.08, "Hf": 0.12, "Rb": 0.06, "Lu": 0.12}, "threshold_shift_V": -0.745, "largest_force_left_eV_per_angstrom": 0.505, "dopants": {"Lu": {"effective_coordination_number": 4.76, "oxygen_bond_angstrom": 2.178, "share_of_its_oxygens_on_Si": 0.5, "share_of_its_oxygens_on_Hf": 0.58}, "Rb": {"effective_coordination_number": 5.41, "oxygen_bond_angstrom": 3.076, "share_of_its_oxygens_on_Si": 0.67, "share_of_its_oxygens_on_Hf": 0.33}}, "Si_O_Si_bridges": 42, "oxygens_on_one_Si": 12, "O_O_bonds": 0}, "structure_from_the_learned_potentials": {"cell_angstrom": [10.5, 10.5, 29.0], "elements": "O O O Si O Si O Si O O O Si Si O Si O Si O O Si O O O Si Si O O O Si Si O Si O Si O Si O Si O Si O O Si O Si O O O O Si O O O O O O O O O O Si O Si O Si O O O O O Si O O O O O Hf O Hf Hf Hf Hf O O O O Hf O O Hf O O Hf O O Hf O O Hf O O O Hf O O O O Hf O Hf Hf O O O Hf O Hf O Hf O Hf O O Hf O O O O O O O O O O Hf Hf O Hf O Hf O O Hf O Rb O Lu Lu Lu Lu O O O Lu O O Lu O O O O Rb", "tags": "000101100101110000010110110111000110101010011011010010101100001101010001111121112211212122222212221121112121221222111212111222212112112122122112111111111111111111", "positions_angstrom": [[5.747, 2.725, 7.606], [1.735, 3.892, 5.638], [0.318, 4.396, 7.784], [6.257, 3.077, 9.116], [6.294, 5.914, 7.466], [4.039, 1.42, 12.531], [2.376, 3.816, 9.36], [0.259, 4.372, 6.157], [9.318, 0.576, 5.376], [0.264, 3.525, 12.54], [5.131, 6.697, 5.37], [0.056, 7.357, 13.107], [1.183, 4.872, 9.07], [3.318, 2.051, 11.176], [8.843, 1.992, 6.036], [10.344, 5.91, 5.754], [7.461, 5.685, 8.568], [9.013, 8.357, 6.016], [1.593, 8.544, 7.74], [6.006, 9.676, 11.438], [6.5, 4.325, 5.415], [5.399, 8.994, 10.07], [0.835, 8.654, 12.577], [5.953, 2.95, 6.017], [1.51, 7.865, 9.187], [6.266, 8.736, 12.695], [3.918, 0.04, 8.603], [0.37, 4.988, 10.479], [1.1, 4.767, 11.933], [4.144, 8.942, 9.017], [9.634, 3.344, 5.546], [9.035, 6.769, 6.218], [1.346, 0.962, 8.408], [3.411, 3.533, 10.562], [5.284, 0.54, 11.892], [6.416, 5.857, 5.837], [0.103, 8.089, 9.874], [2.049, 9.017, 6.257], [6.998, 1.863, 9.911], [10.226, 0.905, 8.439], [7.39, 6.536, 9.927], [4.352, 7.884, 7.709], [3.193, 3.701, 6.366], [1.835, 6.312, 8.847], [9.476, 2.76, 13.209], [0.735, 9.336, 5.4], [2.865, 8.451, 9.906], [8.69, 1.838, 12.065], [9.304, 1.963, 7.605], [8.206, 1.127, 10.711], [8.743, 6.346, 7.79], [9.842, 10.011, 7.712], [2.732, 4.519, 11.723], [4.4, 3.028, 5.453], [9.15, 7.061, 12.385], [3.531, 5.275, 6.847], [4.987, 3.696, 10.013], [4.532, 2.532, 13.571], [7.236, 1.981, 5.701], [2.794, 10.474, 6.365], [9.833, 9.723, 6.112], [7.792, 6.409, 5.262], [9.864, 9.123, 15.085], [0.716, 10.072, 15.265], [3.943, 6.858, 6.473], [9.632, 0.915, 9.94], [7.516, 4.09, 8.885], [1.017, 6.018, 12.956], [2.828, 7.73, 5.66], [3.059, 2.506, 7.488], [2.815, 0.906, 7.718], [7.614, 10.081, 10.93], [7.374, 2.448, 18.009], [8.85, 9.274, 16.332], [7.494, 8.037, 18.266], [2.212, 7.817, 20.069], [0.479, 5.471, 23.307], [0.432, 7.778, 18.039], [9.277, 3.864, 18.333], [0.496, 1.137, 19.646], [2.23, 8.135, 22.202], [7.478, 5.472, 23.307], [2.181, 2.378, 15.991], [9.012, 9.701, 13.849], [7.479, 6.724, 21.724], [3.939, 10.323, 17.881], [9.228, 8.135, 22.205], [5.712, 2.597, 20.051], [7.476, 4.0, 21.919], [5.725, 2.884, 22.209], [0.477, 9.25, 21.92], [9.227, 4.324, 23.734], [7.48, 0.219, 23.313], [7.476, 1.473, 21.732], [0.458, 10.482, 17.843], [0.478, 0.218, 23.314], [5.733, 9.572, 23.735], [2.228, 4.322, 23.737], [2.269, 3.828, 18.498], [2.228, 0.1, 19.844], [7.481, 9.252, 21.916], [3.863, 7.685, 17.989], [7.47, 6.482, 19.578], [10.27, 1.721, 14.196], [5.723, 1.516, 23.686], [5.945, 0.062, 19.343], [2.226, 6.764, 23.675], [0.5, 6.439, 19.606], [5.728, 6.767, 23.677], [3.977, 5.471, 23.305], [5.694, 3.891, 18.266], [3.975, 3.998, 21.917], [9.226, 9.57, 23.738], [9.23, 1.514, 23.686], [0.47, 1.546, 16.255], [9.309, 7.869, 20.084], [5.496, 8.908, 18.029], [2.225, 1.512, 23.688], [9.322, 8.977, 18.312], [5.725, 4.326, 23.731], [4.039, 1.117, 19.525], [5.616, 7.84, 20.013], [4.005, 2.49, 18.071], [2.226, 2.881, 22.212], [0.478, 6.723, 21.722], [3.978, 6.724, 21.722], [2.23, 9.569, 23.732], [5.738, 5.346, 19.738], [9.23, 6.765, 23.679], [9.073, 0.102, 19.522], [2.224, 5.282, 19.916], [0.478, 1.471, 21.73], [0.635, 2.474, 18.193], [0.556, 4.968, 18.022], [9.226, 2.883, 22.211], [3.961, 6.453, 19.604], [3.975, 1.472, 21.73], [5.731, 8.135, 22.203], [7.548, 4.995, 17.988], [3.98, 0.219, 23.313], [3.983, 9.251, 21.919], [9.236, 2.635, 20.017], [7.433, 1.342, 19.658], [0.478, 3.998, 21.92], [6.621, 5.574, 12.61], [2.957, 0.488, 13.275], [8.714, 8.002, 10.634], [6.927, 9.62, 14.631], [4.317, 2.019, 15.634], [0.952, 0.103, 13.187], [3.888, 5.004, 18.018], [8.327, 3.614, 13.9], [5.611, 3.63, 16.21], [2.2, 9.11, 18.33], [9.242, 5.376, 19.8], [9.432, 2.875, 16.477], [7.444, 2.745, 15.649], [10.374, 7.588, 14.751], [2.282, 2.59, 20.095], [5.863, 8.754, 16.15], [6.324, 1.029, 15.242], [2.455, 6.241, 15.622]]}, "structure_after_r2SCAN": {"cell_angstrom": [10.5, 10.5, 29.0], "elements": "O O O Si O Si O Si O O O Si Si O Si O Si O O Si O O O Si Si O O O Si Si O Si O Si O Si O Si O Si O O Si O Si O O O O Si O O O O O O O O O O Si O Si O Si O O O O O Si O O O O O Hf O Hf Hf Hf Hf O O O O Hf O O Hf O O Hf O O Hf O O Hf O O O Hf O O O O Hf O Hf Hf O O O Hf O Hf O Hf O Hf O O Hf O O O O O O O O O O Hf Hf O Hf O Hf O O Hf O Rb O Lu Lu Lu Lu O O O Lu O O Lu O O O O Rb", "tags": "000101100101110000010110110111000110101010011011010010101100001101010001111121112211212122222212221121112121221222111212111222212112112122122112111111111111111111", "positions_angstrom": [[5.747, 2.725, 7.606], [1.735, 3.892, 5.638], [0.318, 4.396, 7.784], [6.302, 3.048, 9.088], [6.294, 5.914, 7.466], [3.908, 0.974, 12.052], [2.595, 4.1, 9.24], [0.259, 4.372, 6.157], [9.318, 0.576, 5.376], [0.407, 2.586, 12.111], [5.131, 6.697, 5.37], [0.16, 6.367, 13.072], [1.161, 4.856, 9.1], [3.464, 1.806, 10.682], [8.843, 1.992, 6.036], [10.344, 5.91, 5.754], [7.461, 5.685, 8.568], [9.013, 8.357, 6.016], [1.593, 8.544, 7.74], [6.118, 9.418, 11.144], [6.5, 4.325, 5.415], [5.412, 8.767, 9.863], [1.173, 7.486, 12.546], [5.953, 2.95, 6.017], [1.389, 8.025, 9.277], [6.611, 8.363, 12.249], [3.918, 0.04, 8.603], [0.427, 4.512, 10.493], [1.139, 3.994, 11.87], [4.097, 8.925, 8.96], [9.634, 3.344, 5.546], [9.035, 6.769, 6.218], [1.346, 0.962, 8.408], [3.505, 3.393, 10.384], [5.324, 0.192, 11.681], [6.416, 5.857, 5.837], [0.185, 8.58, 10.231], [2.049, 9.017, 6.257], [7.011, 1.803, 9.839], [10.226, 0.905, 8.439], [7.422, 6.48, 9.954], [4.352, 7.884, 7.709], [3.193, 3.701, 6.366], [1.347, 6.432, 9.051], [9.658, 2.04, 13.02], [0.735, 9.336, 5.4], [2.843, 8.456, 9.892], [8.461, 1.368, 12.072], [9.304, 1.963, 7.605], [8.167, 0.939, 10.568], [8.743, 6.346, 7.79], [9.842, 10.011, 7.712], [2.78, 4.023, 11.715], [4.4, 3.028, 5.453], [9.311, 6.228, 12.202], [3.531, 5.275, 6.847], [5.094, 3.683, 10.018], [4.203, 1.933, 13.297], [7.236, 1.981, 5.701], [2.794, 10.474, 6.365], [9.833, 9.723, 6.112], [7.792, 6.409, 5.262], [10.006, 8.377, 14.652], [0.878, 9.246, 14.743], [3.943, 6.858, 6.473], [9.652, 0.954, 9.927], [7.516, 4.09, 8.885], [0.899, 4.913, 13.165], [2.828, 7.73, 5.66], [3.059, 2.506, 7.488], [2.815, 0.906, 7.718], [7.619, 9.901, 10.55], [7.459, 1.465, 17.549], [8.926, 8.725, 15.821], [7.637, 7.018, 17.683], [2.354, 6.781, 19.585], [0.612, 4.422, 22.831], [0.534, 6.789, 17.582], [9.436, 2.865, 17.94], [0.62, 0.076, 19.189], [2.363, 7.087, 21.727], [7.611, 4.423, 22.831], [2.284, 1.663, 15.769], [9.232, 8.801, 13.252], [7.612, 5.675, 21.248], [4.053, 9.314, 17.432], [9.361, 7.086, 21.73], [5.844, 1.573, 19.606], [7.61, 2.951, 21.444], [5.858, 1.836, 21.733], [0.61, 8.202, 21.444], [9.36, 3.275, 23.259], [7.613, -0.829, 22.837], [7.609, 0.425, 21.256], [0.613, 9.475, 17.351], [0.611, -0.83, 22.838], [5.866, 8.524, 23.259], [2.361, 3.273, 23.261], [2.392, 2.79, 17.977], [2.344, -0.936, 19.383], [7.614, 8.204, 21.44], [4.02, 6.664, 17.491], [7.616, 5.501, 19.089], [10.396, 0.824, 13.8], [5.856, 0.467, 23.21], [6.088, -0.95, 18.849], [2.36, 5.715, 23.199], [0.637, 5.423, 19.122], [5.861, 5.718, 23.201], [4.11, 4.423, 22.829], [5.832, 2.912, 17.874], [4.108, 2.95, 21.441], [9.359, 8.522, 23.262], [9.363, 0.465, 23.21], [0.629, 0.629, 15.818], [9.395, 6.874, 19.581], [5.622, 7.925, 17.566], [2.359, 0.463, 23.212], [9.438, 7.985, 17.798], [5.859, 3.277, 23.255], [4.154, 0.104, 19.067], [5.78, 6.835, 19.512], [4.207, 1.479, 17.605], [2.359, 1.833, 21.736], [0.611, 5.674, 21.246], [4.112, 5.676, 21.246], [2.364, 8.521, 23.257], [5.886, 4.354, 19.306], [9.364, 5.716, 23.203], [9.193, -0.92, 19.019], [2.342, 4.257, 19.422], [0.611, 0.423, 21.254], [0.72, 1.468, 17.819], [0.666, 3.957, 17.576], [9.359, 1.835, 21.735], [4.075, 5.435, 19.128], [4.108, 0.424, 21.254], [5.864, 7.087, 21.727], [7.7, 3.993, 17.53], [4.113, -0.83, 22.837], [4.116, 8.203, 21.443], [9.337, 1.598, 19.576], [7.558, 0.335, 19.189], [0.611, 2.95, 21.444], [7.023, 4.67, 12.285], [2.805, -0.12, 12.384], [8.683, 7.792, 11.022], [7.113, 8.958, 14.335], [4.433, 1.239, 15.287], [0.966, -0.943, 12.454], [4.027, 3.993, 17.593], [8.774, 3.092, 13.834], [5.707, 2.846, 15.795], [2.33, 8.082, 17.855], [9.373, 4.372, 19.376], [9.567, 1.851, 16.112], [7.595, 2.026, 15.31], [10.3, 6.782, 14.629], [2.471, 1.557, 19.601], [5.96, 7.948, 15.65], [6.432, 0.344, 14.777], [3.323, 5.096, 14.921]]}, "run_times": ["melt and quench of 2 cells with the learned potential PET-MAD, 64 runs (162 atoms): 2,003 to 5,338 s each on 4 vCPUs (AMD EPYC, Intel Xeon).", "r²SCAN relaxation, 128 runs (162 atoms): 145 to 901 s each on 16 vCPUs (AMD EPYC, Intel Xeon).", "HSE06 single point, 4 runs (162 atoms): 586 to 920 s each on 16 vCPUs (AMD EPYC, Intel Xeon)."]}